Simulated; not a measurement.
{"formula": "NaLi2TaSe4", "space_group": "P-42m", "property": "band gap under pressure", "method": {"name": "r²SCAN+rVV10, from cells of slightly less and more volume with the shape and atoms relaxed, at 0 K", "program": "dft", "known_error": "In our tests of r²SCAN on nine mostly stiff crystals without moments, the gap's dE/d ln V was on average 1.0 eV from the measured one and its dE/dP 7 meV per GPa, though a soft crystal's error per GPa can be many times that."}, "notes": ["The slopes leave out spin–orbit coupling, which can change them.", "The remaining notes are on the crystal's structure and ground state.", "The gap in r²SCAN+rVV10 is typically 20 to 30% too narrow, by our tests."], "caution": "Some of these results are doubtful; see the notes after them.", "values": {"gap_slope_with_pressure_meV_per_GPa": -91.3, "gap_slope_with_log_volume_eV": 0.9, "least_direct_gap_slope_with_log_volume_eV": 0.86, "hydrostatic_bulk_modulus_GPa": 9.9}, "structure": {"cell": {"a": 6.218, "c": 7.001}, "sites": [["Na", "1a", 0, 0, 0], ["Li", "2f", 0.5, 0, 0.5], ["Ta", "1c", 0, 0, 0.5], ["Se", "4n", 0.2257, 0.2257, 0.307]], "relaxed_in": "r²SCAN+rVV10", "starting_structure": "a calculated one from the Open Quantum Materials Database"}, "ground_state": {"method": "r²SCAN+rVV10", "program": "dft", "energy_above_hull_meV_per_atom": 66, "band_gap_eV": 2.85, "band_gap_with_spin_orbit_eV": 2.82, "magnetic_order": "none"}, "notes_on_the_results": {"notes": ["With 2% less and more volume (steps of 0.02 in ln V), and the shape and atoms relaxed, the pressure changes by +0.21 and −0.19 GPa, which is a bulk modulus of 9.9 GPa. Each 1% of volume changes a by 0.34% and c by 0.33%.", "The r²SCAN+rVV10 gap changes by −18 meV when squeezed and by +18 meV when stretched, so dE/d ln V is 0.90 eV and dE/dP is −91.3 meV per GPa.", "The least direct gap changes by −18 meV when squeezed and by +17 meV when stretched, so its dE/d ln V is 0.86 eV and its dE/dP is −86.8 meV per GPa.", "A slope of under 1 eV in the volume is within the method's error, so even its sign is unsure."]}, "run_times": {"this_property": ["r²SCAN+rVV10 relaxation in a fixed cell, 5 runs (8 atoms, 150 k-points): from 4 s (1 step) to 7 s (3 steps) on 16 vCPUs (AMD EPYC), summing to 30 s.", "r²SCAN+rVV10 single point with band energies, 3 runs (8 atoms, 36 k-points): from 6 s (bands at 16 k-points) to 11 s (bands at 53 k-points) on 4 vCPUs (AMD EPYC), summing to 24 s.", "Together these used 9.6 vCPU-minutes."]}}